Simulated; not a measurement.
{"formula": "CeOs4P12", "space_group": "Im-3", "property": "the elastic constants, and the bulk, shear and Young's moduli", "method": {"name": "small strains, starting from the crystal as relaxed in MS2", "program": "VASP 6.6.1", "run_in": "MS2", "as_run": ["VASP strained the relaxed crystal, in MS2."], "in_general": "The cell is strained slightly along each independent direction, its atoms are relaxed, and the elastic constants are read from the stresses, in the ground state's own method and magnetic order. The moduli are Hill's means for a dense polycrystal at 0 K. They say how a perfect crystal gives at first, and nothing of when it yields or breaks. Our DFT code, VASP or ABINIT gives the forces and stresses, and our own scripts fit the constants to them. Outside our DFT code they also relax the atoms, and they correct VASP's stress for its cutoff."}, "notes": ["VASP strained the relaxed crystal, in MS2."], "structure": {"cell": {"a": 8.048}, "sites": [["Ce", "2a", 0, 0, 0], ["Os", "8c", 0.25, 0.25, 0.25], ["P", "24g", 0, 0.142, 0.3573]], "relaxed_in": "MS2", "starting_structure": "a calculated one from the Materials Project"}, "values": {"bulk_modulus_in_GPa": null, "shear_modulus_in_GPa": null, "Young's_modulus_in_GPa": null}, "notes_on_the_results": {"notes": ["Stiffness: no result. A strained cell's calculation didn't finish."]}, "run_times": {"this_calculation": ["The learned potential PET-OMat, finite-difference Hessian to precondition DFT's relaxation (34 atoms): 13 s on 4 vCPUs (Intel Xeon).", "VASP, MS2 relaxation in a fixed cell for the elastic constants, unfinished (34 atoms, 196 k-points, spin-polarised): 5.0 h on 32 vCPUs (Intel Xeon).", "Together these used 160 vCPU-hours."]}}